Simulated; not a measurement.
{"formula": "Nb2MnCo9", "space_group": "P4/mmm", "property": "orbital make-up of the electronic states", "method": {"name": "r²SCAN, with Löwdin's projections of the states", "program": "our DFT code", "known_error": "In our tests on 61 crystals, our DFT code and VASP agreed within 0.05 eV on a centre and 1 point on a share nine times in ten, but another choice of orbitals often changes a share by 10 to 60% of itself, and typically moves a centre by 0.1 eV, or by 0.3 for an early metal's d and 0.7 for a metal's p."}, "notes": ["Our DFT code projects the states on free atoms' orbitals, made orthogonal by Löwdin's method, and our own script averages over energy, so counts and shares are approximate.", "A shell's centre is the mean energy of the middle 80% of its filled states, over all its element's atoms, and its marks are the means around their 10% and 90% points. Its count includes its share of the bonds, so a formally empty shell has one too.", "Energies are from the Fermi level, and states are counted down to −12 eV, or −17 for Nb 4d. A shell may have gaps between its marks, so its centre is a mean and needn't be a level. Weight in a distant band can pull a mark far out, and the centre too.", "Densities of states are of both spins, and are converged to about 5%, except beside narrow peaks and in dips. Those at the Fermi level are averaged over about 0.1 eV, so beside a steep edge they take in its tail.", "The rest of the states lies in shells that aren't named, such as most elements' outer s, or in no orbital, as between the atoms. Most metals' empty p shells aren't projected on, so their neighbours' counts and shares take in part of that weight.", "The remaining notes are on the crystal's structure and ground state.", "r²SCAN puts the magnetic metals Cr, Fe and Co too low in energy beside many of their compounds, so one that has been made can seem unstable, most of all where that element is among its competing phases.", "r²SCAN can give a metal moments that are too large, or that the real one lacks, and can choose the wrong order."], "structure": {"cell": {"a": 3.598, "c": 11.027}, "sites": [["Nb", "2g", 0, 0, 0.3371], ["Mn", "1a", 0, 0, 0], ["Co", "1c", 0.5, 0.5, 0], ["Co", "2e", 0, 0.5, 0.5], ["Co", "2h", 0.5, 0.5, 0.3354], ["Co", "4i", 0, 0.5, 0.1626]], "relaxed_in": "r²SCAN", "starting_structure": "a calculated one from the Alexandria database"}, "values": {"filled_shells": {"Nb 4d": {"electrons_per_atom": 4.4, "centre_eV": -3.36, "lower_mark_eV": -5.1, "upper_mark_eV": -1.1}, "Mn 3d": {"electrons_per_atom": 5.8, "centre_eV": -2.27, "lower_mark_eV": -4.6, "upper_mark_eV": -0.7}, "Co 3d": {"electrons_per_atom": 7.8, "centre_eV": -2.33, "lower_mark_eV": -4.3, "upper_mark_eV": -0.7}}, "states_at_the_fermi_level_per_eV_per_atom": 0.7, "mean_states_per_eV_per_atom_in_ranges_from_the_fermi_level": {"−1.5 to 0 eV": 1.43, "−0.3 to 0 eV": 0.79, "0 to 0.3 eV": 0.56, "0 to 1.5 eV": 0.88}, "shares_at_the_fermi_level_percent": {"Co 3d": 77, "Mn 3d": 7, "Nb 4d": 6, "the rest": 10}, "states_at_the_fermi_level_per_eV_per_atom_of_its_element": {"Nb 4d": 0.25, "Mn 3d": 0.6, "Co 3d": 0.72}}, "ground_state": {"method": "r²SCAN", "program": "our DFT code", "energy_above_hull_meV_per_atom": 123, "magnetic_order": "ferromagnetic"}, "notes_on_the_results": {"notes": ["Within 1.5 eV of the Fermi level the density of states, per eV and atom and averaged over about 0.1 eV, is highest (1.95) at the lower end of that range. Within 1.5 eV of the Fermi level it is lowest (0.51) at +0.20 eV."]}, "run_times": {"this_property": ["Our DFT code, r²SCAN single point with density of states (12 atoms, 400 k-points, 1,944-point k-mesh for the density of states, spin-polarised): 71 s on 16 vCPUs (AMD EPYC)."]}}